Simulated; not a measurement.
{"formula": "CaFeGe", "space_group": "P4/nmm", "property": "magnetic ground state among collinear orders", "method": {"name": "r²SCAN", "program": "dft", "known_error": "On metals of V to Ni other than oxides and halides in our tests, it told rightly whether a magnet has a net moment or is an antiferromagnet in 82 of 96, made strong magnets' net moments 14% too large on average, and gave moments to 13 of 22 that have no magnetic order. Its competing phases and elements may have used any of our builds. Put on one zero, their energies agreed within 0.13 meV per atom in nine of ten, but about one magnetic run in fifty ended in another state."}, "notes": ["The moments are spins alone, and a site's is that within a sphere whose radius is about 0.4 of its atom's shortest bond.", "r²SCAN puts the magnetic metals Cr, Fe and Co too low in energy beside many of their compounds, so one that has been made can seem unstable, most of all where that element is among its competing phases.", "Plain r²SCAN's moments in the antiferromagnetic metals that we tested were about right where the measured ones are large, but 1 to 2 μB too high where those are about 2 μB or less. Plain r²SCAN also gives moments, small or large, to many metals that have no magnetic order."], "caution": "Some of these results are doubtful; see the notes after them.", "values": {"magnetic_order": "antiferromagnetic", "kind_of_order_is_decided_in_this_method": true, "net_moment_μB_per_formula_unit": 0.0, "site_moments_μB": {"Fe": [2.87, -2.87]}, "list_of_orders": [{"order": "the ground state's order (spins opposed in half of the Fe–Fe pairs at 2.95 Å, all at 4.17 Å and all at 6.94 Å)", "energy_meV_per_magnetic_atom": -235}, {"order": "spins opposed in half of the Fe–Fe pairs at 2.95 Å, all at 4.17 Å and none at 6.94 Å", "energy_meV_per_magnetic_atom": -234}, {"order": "spins opposed in half of the Fe–Fe pairs at 2.95 Å, half at 4.17 Å and none at 6.94 Å", "energy_meV_per_magnetic_atom": -103}, {"order": "spins opposed in all of the Fe–Fe pairs at 2.95 Å, none at 4.17 Å and all at 6.94 Å", "energy_meV_per_magnetic_atom": -89}, {"order": "parallel spins", "energy_meV_per_magnetic_atom": 0}]}, "structure": {"origin_choice": 2, "cell": {"a": 4.167, "c": 6.937}, "sites": [["Ca", "2c", 0.25, 0.25, 0.3274], ["Fe", "2a", 0.75, 0.25, 0], ["Ge", "2c", 0.25, 0.25, 0.7945]], "relaxed_in": "r²SCAN", "starting_structure": "a calculated one from the Alexandria database"}, "ground_state": {"method": "r²SCAN", "program": "dft", "energy_above_hull_meV_per_atom": 99}, "notes_on_the_results": {"notes": ["By their coarse meshes of k-points, the list's energies can be several meV off.", "Spins are opposed in half of the Fe–Fe pairs at 2.95 Å and in all at 4.17 Å. The spins form alternating (111) layers, 2.7 Å apart.", "This is the lowest state found from 19 collinear starts. The list's distances and energies, per Fe, are from rougher runs with fewer k-points, on one structure close to the final one. With the two compared states relaxed and with the full k-points, this state lies 172 meV per Fe below parallel spins. The list leaves out further states, from −77 up.", "In its magnetic order, a distortion strains the crystal by up to 1.4%, which is averaged out in the structure that is given."]}}